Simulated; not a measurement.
{"formula": "MgZr9In2", "space_group": "P4/mmm", "property": "electric field gradients and quadrupole couplings", "method": {"name": "r²SCAN", "program": "dft", "known_error": "In our tests on 74 crystals, 83 quadrupole couplings of various elements lay typically 10% from the measured ones, and within 25% four times in five, though small ones can be far off."}, "notes": ["The gradients are for atoms at rest. Vzz is the tensor's principal value of largest size. A coupling is the size of eQVzz/h, for the isotope's tabulated quadrupole moment Q (Stone, IAEA, INDC(NDS)-0833, 2021). A site's number counts its element's sites in the structure's order.", "Spin–orbit coupling is left out, which can move the gradients at and beside In. In our tests it moved some heavy elements' by next to nothing, and Bi's in Bi₂Se₃ by over half."], "caution": "Some of these results are doubtful; see the notes after them.", "values": {"sites": {"Mg": {"Vzz_1e21_V_per_m2": -0.04}, "Zr1": {"Vzz_1e21_V_per_m2": 2.56, "asymmetry": 0.0, "isotope": "91Zr", "quadrupole_coupling_size_MHz": 10.9, "highest_NQR_line_MHz": 3.27}, "Zr2": {"Vzz_1e21_V_per_m2": -1.51, "asymmetry": 0.05, "isotope": "91Zr", "quadrupole_coupling_size_MHz": 6.41, "highest_NQR_line_MHz": 1.92}, "Zr3": {"Vzz_1e21_V_per_m2": null}, "Zr4": {"Vzz_1e21_V_per_m2": null}, "In": {"Vzz_1e21_V_per_m2": 0.42, "asymmetry": 0.0, "Vzz_axis": "along c", "isotope": "115In", "quadrupole_coupling_size_MHz": 7.82, "highest_NQR_line_MHz": 1.3}}}, "structure": {"cell": {"a": 4.472, "c": 13.409}, "sites": [["Mg", "1a", 0, 0, 0], ["Zr", "1c", 0.5, 0.5, 0], ["Zr", "2e", 0, 0.5, 0.5], ["Zr", "2h", 0.5, 0.5, 0.3344], ["Zr", "4i", 0, 0.5, 0.1674], ["In", "2g", 0, 0, 0.3329]], "relaxed_in": "r²SCAN", "starting_structure": "a calculated one from the Alexandria database"}, "ground_state": {"method": "r²SCAN", "program": "dft", "energy_above_hull_meV_per_atom": 17, "magnetic_order": "none"}, "notes_on_the_results": {"notes": ["In 10²¹ V/m², Vzz comes out as −1.01 (asymmetry 0.00) at Zr3 and +0.76 (asymmetry 0.30) at Zr4. That isn't given as a value, since it changes much with the k-points.", "By Löwdin's projections, In's p orbital along the axis of Vzz holds 0.92 electrons, and the two across it 0.90 each on average. These counts move charge from anions to cations, so they compare only between sites with like neighbours, and to about 0.03 electron. In our tests an imbalance of under 0.2 electron followed the gradient poorly.", "At Mg, Zr1 and Zr2, a coarser mesh of k-points may change the gradient by up to a quarter, or by 0.04 × 10²¹ V/m² where it is small.", "At Mg the asymmetry comes out as 0.00, and 25Mg's coupling and highest NQR line as 0.174 and 0.052 MHz. Only Vzz is given as a value, and it shows only that the gradient is near zero, since in a metal so small a one may be mostly the k-mesh's noise."]}, "run_times": {"this_property": ["r²SCAN single point with electric field gradients (12 atoms, 726 k-points): 13 s on 16 vCPUs (AMD EPYC).", "r²SCAN single point with electric field gradients (12 atoms, 324 k-points): 19 s on 4 vCPUs (AMD EPYC).", "r²SCAN single point (12 atoms, 324 k-points): 41 s on 4 vCPUs (Intel Xeon).", "Together these used 7.5 vCPU-minutes."]}}